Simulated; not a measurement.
{"formula": "Y2Ir2Ge", "space_group": "C2/c", "property": "plasma frequency and Fermi velocity", "method": {"name": "r²SCAN", "program": "The DFT code and BoltzTraP2 26.3.1", "known_error": "In our tests on 28 metals, its plasma frequencies missed the measured ones by 13% in the median and were mostly too high, most of all in the magnets Fe and FeSn, at 1.7 and 2.6 times the measured."}, "notes": ["BoltzTraP2 interpolated the bands from 2108 irreducible k-points. The sums over the Fermi surface are at 300 K, without spin–orbit coupling. The plasma frequency is Drude's, unscreened. All electrons are taken to have one mean free path λ, which isn't calculated. Correlations that make electrons heavier are left out."], "structure": {"cell": {"a": 9.822, "b": 5.449, "c": 7.704, "beta": 102.9}, "sites": [["Y", "8f", 0.1477, 0.1444, 0.1492], ["Ir", "8f", 0.1336, 0.3651, 0.5003], ["Ge", "4e", 0, 0.6358, 0.25]], "relaxed_in": "r²SCAN", "starting_structure": "a calculated one from the Alexandria database"}, "values": {"plasma_frequency_eV": 2.74, "rms_fermi_velocity_1e5_m_per_s": 2.91, "resistivity_times_mean_free_path_1e-16_ohm_m2": 21.1, "lowest_plasma_frequency_eV": 2.3, "highest_plasma_frequency_eV": 3.29, "resistivity_times_mean_free_path_along_best_axis_1e-16_ohm_m2": 15.9, "resistivity_times_mean_free_path_along_worst_axis_1e-16_ohm_m2": 27.1}, "ground_state": {"method": "r²SCAN", "program": "dft", "energy_above_hull_meV_per_atom": 5, "magnetic_order": "none"}, "notes_on_the_results": {"notes": ["The plasma frequency is 3.29 eV at 9° from c, 2.53 along b and 2.30 at 9° from the normal to the bc plane, with a root mean square of 2.74. On their own k-mesh, these sums have 0.68 states per eV and atom at the Fermi level.", "The resistivity times λ is 15.9 × 10⁻¹⁶ Ω m² at 9° from c, 23.5 along b and 27.1 at 9° from the normal to the bc plane, with a harmonic mean of 21.1."]}, "run_times": {"this_property": ["r²SCAN single point with band energies, 8 runs (10 atoms, 200 k-points): from 9 s (bands at 113 k-points) to 37 s (bands at 1,054 k-points) on 16 vCPUs (AMD EPYC), summing to 3.0 min.", "BoltzTraP2, band interpolation and Boltzmann transport, 4 runs (10 atoms, 5 bands): from 3 s (113 irreducible k-points) to 26 s (2,108 irreducible k-points) on 4 vCPUs (AMD EPYC), summing to 39 s.", "Together these used 51 vCPU-minutes."]}}